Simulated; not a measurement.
{"formula": "YbAcON", "space_group": "Pca2_1", "property": "electric field gradients and quadrupole couplings", "method": {"name": "r²SCAN", "program": "dft", "known_error": "In our tests on 74 crystals, 83 quadrupole couplings of various elements lay typically 10% from the measured ones, and within 25% four times in five, though small ones can be far off."}, "notes": ["The gradients are for atoms at rest. Vzz is the tensor's principal value of largest size. A coupling is the size of eQVzz/h, for the isotope's tabulated quadrupole moment Q (Stone, IAEA, INDC(NDS)-0833, 2021).", "Spin–orbit coupling is left out, which can move the gradients at and beside Yb. In our tests it moved some heavy elements' by next to nothing, and Bi's in Bi₂Se₃ by over half.", "We haven't compared a gradient at Ac with measurement, so the known error doesn't cover it.", "The remaining notes are on the crystal's structure and ground state.", "r²SCAN binds trivalent Yb too weakly, by about 0.6 eV for each Yb atom beyond its usual error, and divalent YbCl₂ by 0.4, in our tests against measurement.", "r²SCAN puts ytterbium's filled 4f states too high, so the real gap may be much wider than r²SCAN's.", "With spin–orbit coupling a gap in r²SCAN is usually too narrow, so it needn't be nearer the real one than the gap without."], "values": {"sites": {"Yb": {"Vzz_1e21_V_per_m2": null}, "Ac": {"Vzz_1e21_V_per_m2": -20.1, "asymmetry": 0.61}, "O": {"Vzz_1e21_V_per_m2": 0.47, "asymmetry": 0.55, "isotope": "17O", "quadrupole_coupling_size_MHz": 0.292, "highest_NQR_line_MHz": 0.083}, "N": {"Vzz_1e21_V_per_m2": -1.13, "asymmetry": 0.14, "Vzz_axis": "along b", "isotope": "14N", "quadrupole_coupling_size_MHz": 0.557, "highest_NQR_line_MHz": 0.438}}}, "structure": {"cell": {"a": 6.641, "b": 8.426, "c": 5.823}, "sites": [["Yb", "4a", 0.0777, 0.112, 0], ["Ac", "4a", 0.0587, 0.6421, 0.0045], ["O", "4a", 0.1032, 0.0961, 0.6206], ["N", "4a", 0.0652, 0.6424, 0.5512]], "relaxed_in": "r²SCAN", "starting_structure": "a calculated one from the Open Quantum Materials Database"}, "ground_state": {"method": "r²SCAN", "program": "dft", "energy_above_hull_meV_per_atom": 111, "magnetic_order": "none"}, "notes_on_the_results": {"notes": ["In 10²¹ V/m², Vzz comes out as +9.07 (asymmetry 0.59) at Yb. That isn't given as a value, since the f shell may be partly filled, and this calculation can't be relied on for which of its orbitals are filled.", "Among the atoms of N, Vzz lies along 4 different directions.", "By Löwdin's projections, N's p orbital along the axis of Vzz holds 1.39 electrons, and the two across it 1.34 each on average. These counts move charge from anions to cations, so they compare only between sites with like neighbours, and to about 0.03 electron. In our tests an imbalance of under 0.2 electron followed the gradient poorly.", "The remaining notes are on the crystal's structure and ground state.", "One compound that might be among its lowest competing phases, YbAc₉ (structure by analogy, space group Amm2, with 20 atoms in its primitive cell), went uncalculated, so the energy above the hull may be too low.", "Spin–orbit coupling takes the ground state's density of states at the Fermi level from 0.00 to 1.39 per eV per atom."]}, "run_times": {"this_property": ["r²SCAN single point with electric field gradients (16 atoms, 120 k-points): 4.6 min on 4 vCPUs (Intel Xeon).", "r²SCAN single point (16 atoms, 120 k-points): 6.8 min on 4 vCPUs (Intel Xeon).", "Together these used 46 vCPU-minutes."]}}